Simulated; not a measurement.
{"formula": "NiAl2S4", "space_group": "Imma", "property": "electronic permittivity and Born charges", "method": {"name": "HSE06 perturbation theory, with the ions held, on the structure from r²SCAN, in its magnetic order", "program": "dft", "known_error": "In our tests of HSE06 on 15 magnetic insulators, beside four in which it gave no value or didn't finish, the electronic permittivity was typically 6% from the measured one, and no crystal's mean error was much over 10%, except in two compounds of Eu, whose values were 20 and 51% too high."}, "notes": ["The indices and the reflectance, at normal incidence, hold well below the gap and above the vibrations, and the polarisability is by Clausius and Mossotti's relation. A single permittivity is a mean over directions, and the single index and the reflectance follow from the mean electronic permittivity. The principal indices are listed lowest first, and the birefringence is their spread.", "Tensors have x along a and y in the plane of a and b, and a Born tensor is that of the atom at its site's listed position, with a row for each direction of the field. An element's sites are numbered in the structure's order.", "The structure's stability wasn't tested in HSE06.", "The remaining notes are on the crystal's structure and ground state.", "r²SCAN can choose the wrong magnetic order, or give one to a crystal that really has none."], "caution": "Some of these results are doubtful; see the notes after them.", "structure": {"cell": {"a": 6.957, "b": 7.23, "c": 9.727}, "sites": [["Ni", "4e", 0, 0.25, 0.6376], ["Al", "4a", 0, 0, 0], ["Al", "4c", 0.25, 0.25, 0.25], ["S", "8h", 0, 0.0236, 0.2467], ["S", "8i", 0.2345, 0.25, 0.0027]], "relaxed_in": "r²SCAN", "starting_structure": "a guess, made by putting other elements into another crystal's structure, and relaxing or resizing it with learned potentials"}, "values": {"electronic_permittivity": 6.54, "refractive_index": 2.56, "principal_refractive_indices": [2.541, 2.549, 2.583], "birefringence": 0.042, "reflectance_below_the_gap": 0.192, "electronic_polarisability_Å3_per_formula_unit": 18.9, "electronic_permittivity_tensor": [[6.5, 0, 0], [0, 6.67, 0], [0, 0, 6.46]], "born_charges_e": [{"site": "Ni", "mean": 1.83, "tensor": [[1.54, 0, 0], [0, 2.21, 0], [0, 0, 1.76]]}, {"site": "Al1", "mean": 3.19, "tensor": [[2.95, 0, 0], [0, 3.39, -0.01], [0, 0.2, 3.21]]}, {"site": "Al2", "mean": 3.24, "tensor": [[3.31, 0, 0.13], [0, 3.25, 0], [0.22, 0, 3.17]]}, {"site": "S1", "mean": -2.12, "tensor": [[-1.79, 0, 0], [0, -2.57, 0.51], [0, 0.27, -2.01]]}, {"site": "S2", "mean": -2.01, "tensor": [[-2.1, 0, 0.26], [0, -1.86, 0], [0.31, 0, -2.07]]}]}, "ground_state": {"method": "r²SCAN", "program": "dft", "energy_above_hull_meV_per_atom": 28, "magnetic_order": "antiferromagnetic", "kind_of_order_is_decided_in_this_method": false}, "notes_on_the_results": {"notes": ["Where the gap without exact exchange is narrow or closed, as it is here, HSE06's electronic permittivity can be far off.", "The remaining notes are on the crystal's structure and ground state.", "The crystal's relaxation began in space group Fd-3m with 14 atoms in the primitive cell, and didn't keep that symmetry.", "The magnetic order is undecided, since the states that were compared may fill their orbitals differently.", "Without a U, the gap in r²SCAN of a compound with moments on an open d shell can be several times too narrow."]}, "run_times": {"this_property": ["HSE06 single point (28 atoms, 24 k-points, spin-polarised): 51 s on 16 vCPUs (Intel Xeon).", "HSE06 DFPT permittivity and Born charges with their ground state (28 atoms, 24 k-points, further k-points of its own for the field's response, spin-polarised): 25 min on 32 vCPUs (Intel Xeon).", "Together these used 14 vCPU-hours."]}}